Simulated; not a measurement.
{"formula": "Cr3Al9Si", "space_group": "P6_3/mmc", "property": "relaxed structure and formation energy", "method": {"name": "r²SCAN", "program": "dft", "known_error": "On magnetic metals in our tests, it missed measured formation enthalpies by 0.08 eV per atom and volumes by 2% on average. Its competing phases and elements may have used any of our builds. Put on one zero, their energies agreed within 0.13 meV per atom in nine of ten, but about one magnetic run in fifty ended in another state."}, "notes": ["A learned potential took the relaxation's first steps, and DFT finished it. No distortion of lower symmetry was looked for, except any that an order of spins or orbitals brings, so the crystal may be unstable against one.", "The hull is built from a list of measured and predicted phases of these elements, in the same method. Most of those were relaxed by a learned potential and then loosely by DFT, which in a few left the potential's cell as it was.", "In our tests the cohesive energies of 22 transition metals missed by 0.4 eV per atom on average, and a compound carries its elements' errors in proportion.", "The states at the Fermi level are averaged over about 0.1 eV.", "A label such as Al1 counts that element's sites, in the structure's order.", "The formation energy is relative to antiferromagnetic bcc Cr, fcc Al and diamond Si.", "Our list of phases has no other structure of this formula, so none was compared.", "The relaxed crystal is itself among the listed phases, one from the Materials Project.", "r²SCAN puts the magnetic metals Cr, Fe and Co too low in energy beside many of their compounds, so one that has been made can seem unstable, most of all where that element is among its competing phases. In our tests, the formation energies of CoSb, Co₂P, Zr₂Co, HfCo₂, FeGe, FeSi and Cr₃Si lay about 0.1 to 0.2 eV per atom above measured ones, but those of Pt's alloys with Cr or Fe (CrPt₃, FePt, FePt₃ and Fe₃Pt) lay about as far below.", "r²SCAN can give a metal moments that are too large, or that the real one lacks, and can choose the wrong order."], "caution": "Some of these results are doubtful; see the notes after them.", "values": {"formation_energy_eV_per_atom": -0.14, "energy_above_hull_meV_per_atom": 45, "cohesive_energy_eV_per_atom": 3.79, "band_gap_eV": 0.0, "states_at_fermi_level_per_eV_per_atom": 0.34, "unenhanced_sommerfeld_coefficient_mJ_per_K2_per_mol_of_atoms": 0.8, "density_g_per_cm3": 3.72, "volume_Å3_per_atom": 14.66, "magnetic_order": "ferrimagnetic", "kind_of_order_is_decided_in_this_method": false, "net_moment_μB_per_formula_unit": 1.09, "dimensions_of_bonding": 3, "is_polar": false, "nearest_neighbours_Å": {"Cr–Al": 2.45, "Cr–Si": 2.47, "Al–Si": 2.67}, "neighbours": {"Cr": "8 Al (2 at 2.45, 2 at 2.68 and 4 at 2.71 Å), 2 Si at 2.47 Å and 2 Cr at 2.63 Å [icosahedron]", "Al1": "2 Cr at 2.45 Å (171° apart) and 10 Al (2 at 2.79, 4 at 2.80 and 4 at 2.95 Å)", "Al2": "1 Si at 2.67 Å, 3 Cr (1 at 2.68 and 2 at 2.71 Å) and 9 Al at 2.80 to 2.97 Å", "Si": "6 Cr at 2.47 Å and 6 Al at 2.67 Å [icosahedron]"}, "shortest_distances_of_other_pairs_Å": {"Si–Si": 3.89}, "lowest_mixture_of_other_formulas": [{"formula": "CrAl3", "space_group": "I4/mmm", "share_of_atoms": 0.923, "formation_energy_eV_per_atom": -0.201, "structure_is_from": "the Materials Project"}, {"formula": "Si", "share_of_atoms": 0.077}], "energy_above_that_mixture_meV_per_atom": 45}, "structure": {"cell": {"a": 7.517, "c": 7.788}, "sites": [["Cr", "6h", 0.1165, 0.233, 0.25], ["Al", "6h", 0.4569, 0.9138, 0.25], ["Al", "12k", 0.2017, 0.4034, 0.5628], ["Si", "2a", 0, 0, 0]], "relaxed_in": "r²SCAN", "before_relaxation": {"source": "a calculated one from the Materials Project", "space_group": "P6_3/mmc", "cell": {"a": 7.445, "c": 7.792}, "sites": [["Cr", "6h", 0.1148, 0.2296, 0.25], ["Al", "6h", 0.4571, 0.9142, 0.25], ["Al", "12k", 0.2015, 0.403, 0.5619], ["Si", "2a", 0, 0, 0]]}}, "notes_on_the_results": {"notes": ["The magnetic order is undecided, since the lowest states are too close to rank with confidence.", "In its magnetic order, a distortion strains the crystal by up to 0.4% and shifts atoms by up to 0.02 Å, which is averaged out in the structure that is given."]}, "run_times": {"relaxation_and_ground_state": ["The learned potential PET-OMat, first guess at the structure, which DFT may not use (26 atoms): 8 s on 4 vCPUs (Intel Xeon).", "r²SCAN single point, 3 runs (26 atoms): from 9 s (5×5×5 k-mesh, light settings) to 17 s (3×3×3 k-mesh, spin-polarised) on 4 vCPUs (AMD EPYC), summing to 42 s.", "r²SCAN single point, 30 runs (spin-polarised): from 8 s (26 atoms, 5×5×5 k-mesh, light settings) to 56 s (52 atoms, 168 k-points) on 16 vCPUs (AMD EPYC), summing to 11 min.", "r²SCAN relaxation, 12 runs (spin-polarised): from 13 s (26 atoms, 5×5×5 k-mesh, 2 steps) to 63 s (52 atoms, 75 k-points, 6 steps) on 16 vCPUs (AMD EPYC), summing to 7.3 min.", "r²SCAN single point (26 atoms, 5×5×5 k-mesh, spin-polarised, light settings): 42 s on 16 vCPUs (AMD EPYC).", "r²SCAN single point with band energies (26 atoms, 240 k-points, bands at 108 k-points, spin-polarised): 43 s on 16 vCPUs (AMD EPYC).", "Together these used 5.3 vCPU-hours."]}}